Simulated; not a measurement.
{"property": "hyperfine couplings of a paramagnetic defect, as ESR and ENDOR would see them", "host": "wurtzite ZnO", "formula": "ZnO", "defect": "Ag on a site of Zn next to N on a site of O", "symbol": "Ag_Zn–N_O", "charge": 2, "spin_S": "1", "method": "Every coupling is calculated by DFT, and not measured, in the plane-wave PAW program VASP 6.6.1 (a patched build), with the tensors as in Szász, Hornos, Marsman and Gali (Phys. Rev. B 88, 075202). Each is under its method's name: the screened hybrid HSE06; DD-PBE0, an unscreened hybrid with a share of 1/ε∞ = 0.229 of exact exchange (with ε∞ from r²SCAN in our DFT code); the meta-GGA r²SCAN; or the GGA PBEsol. With less exact exchange a trapped carrier tends to spread further. The cell has 140 sites, on r²SCAN's lattice from our DFT code, with the Γ point alone, a cutoff of 400 eV and the PAW files Ag_sv_GW, N, O and Zn_GW. The starting structure and the spin came from an earlier search over sites, shapes and spins, in r²SCAN and HSE06 in our DFT code. HSE06 relaxed it at that spin, aiming at forces under 0.05 eV/Å. Each method was then made self-consistent at that one structure and spin, from HSE06's orbitals. To show the one k-point's error, which is probably smaller in the hybrids, PBEsol was also run on a 2×2×2 Monkhorst–Pack mesh. The contact term includes VASP's perturbative term for the core's polarisation at Ag, N and O, which VASP finds with a GGA's potential in every method. It leaves out the frozen core's polarisation at Zn. The calculation is scalar-relativistic, with no spin–orbit coupling, and so has no g shift and no orbital term. It has no vibrations either. Nuclear spins, moments and abundances are from EasySpin's table, after Stone (IAEA INDC(NDS)-0658 and 0650). For Zn the quadrupole moment is from Stone's later table (INDC(NDS)-0833).", "lab_check": "For transition-metal guests' own nuclei, the method missed its check against 28 measured couplings: HSE06's median error in a coupling's size was 39%, with 8 within 30%. DD-PBE0's was 39%, r²SCAN's 51% and PBEsol's 48%. Even the 16 d³ and d⁵ ions of V to Fe, which have little orbital moment, were all too small in size in HSE06, by 30 to 57%. The 5 d⁷ and d⁸ ions of Co, Ni and Cu, whose orbital term is left out, were all too large, by 15 to 216%. For nuclei other than transition-metal guests' own, the method passed its check against 73 measured couplings of 45 centres: HSE06's median error in a coupling's size was 7%, with 65 within 30%. DD-PBE0's was 7%, r²SCAN's 10% and PBEsol's 19%. HSE06's median error in 16 measured quadrupole couplings' sizes was 8%, and 58 of 71 centres had the point group of their source's model. Signs weren't checked, and many of the measured values were read from abstracts or from others' tables. Another 8 measured centres have no finished calculation.", "known_error": "In tests in HSE06 on a few centres, the largest coupling of the atom with the most spin changed by up to 7% in a cell twice as large (5 centres, in SiC, AlN, Si₃N₄ and HfO₂), by up to 3% with a higher cutoff and finer grids (9 centres), and by under 1% when relaxed further (10). In the first two of those tests, weaker couplings changed by up to 11% and 6%. All of those were at the Γ point. For five more centres in smaller cells of InGaZnO₄, In₂O₃ and ZnO, three of them at a mean-value point, the higher cutoff and finer grids changed none by over 4%. In narrower gaps the spin reaches further, and the errors are larger: for Se⁺ in Si, in PBEsol, 512 sites on a mesh changed the nearest Si's coupling by about 20%, and a weaker one by over a factor of two. Each PAW file was tested on a few small radicals or free ions, against all-electron X2C in PySCF in the same functional, with the coupling's operator by our own code. Each isotope below has VASP's error in a for the worst test with s-like spin, and for the worst with pure p or d spin, whose a comes from polarisation alone, where there was such a test. Those errors are percentages of the all-electron HSE06 value, and a positive one lies on the side away from zero. With p or d spin, much of r²SCAN's and PBEsol's difference from HSE06 in a is this error in the core's treatment, so b and the atoms' spins compare the functionals more fairly. The field gradients weren't tested in that way. Quadrupole couplings of B, Zn, Ga, Ge and In may be somewhat off. Searching 61 defects again, with three times the random moves, found a lower state at 7 of their 183 stable charges (4%).", "definitions": "Couplings are for H = S·A·I, with the state's whole spin S, and include the sign of the isotope's magnetic moment. The isotropic part a is the contact term. The axial part b is half of the dipolar principal value of largest size, so an axial tensor has a + 2b along its axis and a − b across it. At g = 2, 28.0 MHz splits a line by 1 mT. Vzz is the electric field gradient's principal value of largest size, and η is |Vxx − Vyy|/|Vzz|. In the methods other than HSE06, b and Vzz are from the principal values whose axes lie nearest to HSE06's. An atom's spin is the net spin, in electrons, of all the space that is nearer to it than to any other atom, so a vacancy's is shared among its neighbours. The parts by angular momentum are those within its PAW sphere, which misses much of a diffuse orbital and can take in some of a neighbour's. Places are in Å from the defect's middle. They and the axes are in the Cartesian frame of the primitive cell below. A small v is a vacancy.", "notes": ["Spin lies in the d shell of Ag. Except in high-spin d⁵ and octahedral d³, the missing orbital term can change its couplings by up to a factor of three, or even their sign."], "structure_in_HSE06": {"in_words": "One Ag lies 0.79 Å from a 4-fold site of Zn, with 1 N at 2.13 Å, 4 O at 2.25 to 2.82 Å and 1 Zn at 2.88 Å. One N lies 0.86 Å from a 4-fold site of O, with 1 O at 1.26 Å, 1 Zn at 2.05 Å and 1 Ag at 2.13 Å. A 4-fold site of O is empty, 1.46 Å from the Ag and 2.39 Å from the N. Those two atoms are 2.13 Å apart. Of the host's other atoms, these have drawn apart: Zn–O from 1.97 to 2.82 Å.", "atoms_as_element_x_y_z_spin": ["Ag -0.49 0.29 -0.72 0.14", "N -0.27 0.16 1.39 1.13", "O -1.24 0.72 1.97 0.48", "Zn 1.12 -0.66 2.65 0.05", "O -2.58 -0.55 -0.75 0.03", "O -0.82 2.52 -0.76 0.03", "Zn 2.71 0.71 0.09 0.01", "Zn 0.75 -2.72 0.08 0.01", "Zn 0.78 -0.45 -3.19 0.00", "O -0.88 0.51 -3.23 -0.01"]}, "spin_on_all_atoms_by_element": {"HSE06": {"Ag": 0.14, "N": 1.13, "O": 0.62, "Zn": 0.11}, "DD-PBE0": {"Ag": 0.14, "N": 1.12, "O": 0.62, "Zn": 0.12}, "r²SCAN": {"Ag": 0.16, "N": 1.06, "O": 0.63, "Zn": 0.15}, "PBEsol": {"Ag": 0.17, "N": 0.93, "O": 0.66, "Zn": 0.23}, "PBEsol on the mesh": {"Ag": 0.19, "N": 0.97, "O": 0.67, "Zn": 0.18}}, "isotopes": {"¹⁰⁷Ag": {"I": "1/2", "γ/2π_MHz/T": -1.731, "natural_abundance_percent": 51.839, "tests_on_radicals": {"with pure d spin": {"all_electron_a_in_HSE06_MHz": 108, "VASP's_error_percent": {"HSE06": 2}}, "with s-like spin": {"all_electron_a_in_HSE06_MHz": -1759, "VASP's_error_percent": {"HSE06": 1, "r²SCAN": 1, "PBEsol": 0}}, "VASP's_error_in_b_in_HSE06_percent": 1}}, "¹⁴N": {"I": "1", "γ/2π_MHz/T": 3.078, "Q_barn": 0.02044, "natural_abundance_percent": 99.632, "tests_on_radicals": {"with s-like spin": {"all_electron_a_in_HSE06_MHz": 127, "VASP's_error_percent": {"HSE06": 2, "r²SCAN": 13, "PBEsol": 5}}, "with pure p spin": {"all_electron_a_in_HSE06_MHz": 26.2, "VASP's_error_percent": {"HSE06": 6, "r²SCAN": 67, "PBEsol": 22}}, "VASP's_error_in_b_in_HSE06_percent": 3}}, "¹⁷O": {"I": "5/2", "γ/2π_MHz/T": -5.774, "Q_barn": -0.0256, "natural_abundance_percent": 0.038, "tests_on_radicals": {"with s-like spin": {"all_electron_a_in_HSE06_MHz": -275, "VASP's_error_percent": {"HSE06": 3, "r²SCAN": 15, "PBEsol": 6}}, "with pure p spin": {"all_electron_a_in_HSE06_MHz": -58.8, "VASP's_error_percent": {"HSE06": 5, "r²SCAN": 69, "PBEsol": 19}}, "VASP's_error_in_b_in_HSE06_percent": 2}}, "⁶⁷Zn": {"I": "5/2", "γ/2π_MHz/T": 2.669, "Q_barn": 0.122, "natural_abundance_percent": 4.1, "tests_on_radicals": {"with s-like spin": {"all_electron_a_in_HSE06_MHz": 577, "VASP's_error_percent": {"HSE06": -2, "r²SCAN": -1, "PBEsol": 0}}, "VASP's_error_in_b_in_HSE06_percent": 3}}}, "about_the_shells": "No symmetry was imposed on the runs. The approximate point group has those of the crystal's operations that keep the nearby atoms within 0.07 Å (0.2 Å in a flexible network, if its bonds match), and the main spins and their couplings within 15%, in HSE06 or on a mesh if one was run. Spins and tensors are averaged over it, since the supercell and its k-point often have less symmetry than the defect. Where they split like nuclei by more than that, the group found is too low. A shell is the nuclei of one element that lie about as far from the defect's middle and whose principal values match within about 5% of the largest, by symmetry or by chance. Its values are their mean, and its place, neighbours and axis are those of one of them. Only the defect's own atoms, those with the most spin and the most strongly coupled are given, and none that lies nearly as close to the defect's image in the next cell. The values are for one frozen structure, whose spin can be gathered on fewer atoms than ESR finds. A real centre that hops or tunnels between like distortions shows their average, and one on another of the host's sites may differ.", "approximate_point_group": "Cs", "shells": [{"nucleus": "¹⁰⁷Ag", "count": 1, "role": "the defect's own", "place_Å": "-0.49 0.29 -0.72", "from_the_nearest_atom_with_the_most_spin_Å": 2.13, "neighbours": "1 N at 2.13 Å and 2 O at 2.25 Å", "spin_on_each_atom": {"HSE06": 0.138, "DD-PBE0": 0.14, "r²SCAN": 0.159, "PBEsol": 0.172, "PBEsol on the mesh": 0.19}, "spin_in_its_sphere_in_HSE06": {"s": 0.01, "p": 0.009, "d": 0.067, "f": 0.001}, "isotropic_a_MHz": {"HSE06": -51.1, "DD-PBE0": -52.1, "r²SCAN": -59.9, "PBEsol": -74.9, "PBEsol on the mesh": -69.3}, "core's_part_of_a_in_HSE06_MHz": 1.26, "axial_b_MHz": {"HSE06": -6.0, "DD-PBE0": -5.95, "r²SCAN": -5.72, "PBEsol": -4.28, "PBEsol on the mesh": -5.33}, "principal_values_in_HSE06_MHz": [-63.1, -47.1, -43.1], "axis_of_b_in_HSE06": "0.31 -0.18 0.93"}, {"nucleus": "¹⁴N", "count": 1, "role": "the defect's own and the one with the most spin in HSE06", "place_Å": "-0.27 0.16 1.39", "neighbours": "1 O at 1.26 Å, 1 Zn at 2.05 Å and 1 Ag at 2.13 Å", "spin_on_each_atom": {"HSE06": 1.132, "DD-PBE0": 1.123, "r²SCAN": 1.062, "PBEsol": 0.933, "PBEsol on the mesh": 0.966}, "spin_in_its_sphere_in_HSE06": {"s": 0.028, "p": 0.783}, "isotropic_a_MHz": {"HSE06": 20.2, "DD-PBE0": 19.2, "r²SCAN": 35.4, "PBEsol": 12.5, "PBEsol on the mesh": 12.4}, "core's_part_of_a_in_HSE06_MHz": -32.1, "axial_b_MHz": {"HSE06": -16.6, "DD-PBE0": -16.5, "r²SCAN": -15.8, "PBEsol": -13.2, "PBEsol on the mesh": -13.7}, "principal_values_in_HSE06_MHz": [46.8, 26.8, -13.1], "axis_of_b_in_HSE06": "0.77 -0.44 -0.46", "quadrupole_coupling_eQVzz/h_MHz": {"HSE06": 2.02, "DD-PBE0": 2.03, "r²SCAN": 2.24, "PBEsol": 2.12, "PBEsol on the mesh": 2.12}, "η_in_HSE06": 0.61}, {"nucleus": "¹⁷O", "count": 1, "place_Å": "-1.24 0.72 1.97", "from_the_nearest_atom_with_the_most_spin_Å": 1.26, "neighbours": "1 N at 1.26 Å and 2 Zn at 2.11 Å", "spin_on_each_atom": {"HSE06": 0.483, "DD-PBE0": 0.481, "r²SCAN": 0.45, "PBEsol": 0.413, "PBEsol on the mesh": 0.435}, "spin_in_its_sphere_in_HSE06": {"s": 0.008, "p": 0.393}, "isotropic_a_MHz": {"HSE06": -24.1, "DD-PBE0": -22.6, "r²SCAN": -34.0, "PBEsol": -8.54, "PBEsol on the mesh": -8.91}, "core's_part_of_a_in_HSE06_MHz": 36.6, "axial_b_MHz": {"HSE06": 22.7, "DD-PBE0": 22.5, "r²SCAN": 21.1, "PBEsol": 18.5, "PBEsol on the mesh": 19.4}, "principal_values_in_HSE06_MHz": [-53.9, -39.6, 21.4], "axis_of_b_in_HSE06": "0.75 -0.43 -0.50", "quadrupole_coupling_eQVzz/h_MHz": {"HSE06": -7.91, "DD-PBE0": -7.89, "r²SCAN": -7.92, "PBEsol": -7.32, "PBEsol on the mesh": -7.36}, "η_in_HSE06": 0.29}, {"nucleus": "⁶⁷Zn", "count": 1, "caution": "Some of these results are doubtful; see the notes after them.", "place_Å": "1.12 -0.66 2.65", "from_the_nearest_atom_with_the_most_spin_Å": 2.05, "neighbours": "3 O at 1.91 to 1.93 Å and 1 N at 2.05 Å", "spin_on_each_atom": {"HSE06": 0.048, "DD-PBE0": 0.049, "r²SCAN": 0.049, "PBEsol": 0.048, "PBEsol on the mesh": 0.054}, "spin_in_its_sphere_in_HSE06": {"s": 0.004, "p": 0.022, "d": 0.022}, "isotropic_a_MHz": {"HSE06": 7.47, "DD-PBE0": 7.55, "r²SCAN": 4.44, "PBEsol": 3.15, "PBEsol on the mesh": 10.5}, "axial_b_MHz": {"HSE06": 3.49, "DD-PBE0": 3.51, "r²SCAN": 3.47, "PBEsol": 3.21, "PBEsol on the mesh": 3.44}, "principal_values_in_HSE06_MHz": [14.4, 4.49, 3.48], "axis_of_b_in_HSE06": "0.75 -0.44 0.49", "quadrupole_coupling_eQVzz/h_MHz": {"HSE06": 28.7, "DD-PBE0": 28.7, "r²SCAN": 28.6, "PBEsol": 29.1, "PBEsol on the mesh": 27.7}, "η_in_HSE06": 0.03, "notes_on_the_results": {"caution": ["Between the one k-point and the mesh, PBEsol differs by over a third in this shell's largest hyperfine coupling, so every method is rough there."]}}, {"nucleus": "¹⁷O", "count": 2, "place_Å": "-0.82 2.52 -0.76", "from_the_nearest_atom_with_the_most_spin_Å": 3.24, "neighbours": "3 Zn at 1.92 to 1.94 Å and 1 Ag at 2.25 Å", "spin_on_each_atom": {"HSE06": 0.031, "DD-PBE0": 0.032, "r²SCAN": 0.041, "PBEsol": 0.045, "PBEsol on the mesh": 0.049}, "spin_in_its_sphere_in_HSE06": {"s": 0.002, "p": 0.028}, "isotropic_a_MHz": {"PBEsol": -10.1, "PBEsol on the mesh": -7.39}, "core's_part_of_a_in_HSE06_MHz": 2.27, "axial_b_MHz": {"HSE06": -2.84, "DD-PBE0": -2.9, "r²SCAN": -3.53, "PBEsol": -3.56, "PBEsol on the mesh": -4.0}, "principal_values_in_HSE06_MHz": [-12.2, -3.84, -3.52], "axis_of_b_in_HSE06": "-0.41 0.90 -0.15", "quadrupole_coupling_eQVzz/h_MHz": {"HSE06": 2.21, "DD-PBE0": 2.21, "r²SCAN": 2.1, "PBEsol": 2.02, "PBEsol on the mesh": 2.15}, "η_in_HSE06": 0.48}, {"nucleus": "¹⁷O", "count": 2, "place_Å": "2.51 0.49 1.96", "from_the_nearest_atom_with_the_most_spin_Å": 2.86, "neighbours": "4 Zn at 1.90 to 2.01 Å", "spin_on_each_atom": {"HSE06": 0.02, "DD-PBE0": 0.02, "r²SCAN": 0.022, "PBEsol": 0.025, "PBEsol on the mesh": 0.024}, "spin_in_its_sphere_in_HSE06": {"s": 0.001, "p": 0.015}, "isotropic_a_MHz": {"HSE06": -4.38, "DD-PBE0": -4.37, "r²SCAN": -4.62, "PBEsol": -4.25, "PBEsol on the mesh": -4.99}, "core's_part_of_a_in_HSE06_MHz": 1.28, "axial_b_MHz": {"HSE06": -1.65, "DD-PBE0": -1.66, "r²SCAN": -1.8, "PBEsol": -1.82, "PBEsol on the mesh": -1.66}, "principal_values_in_HSE06_MHz": [-7.68, -2.98, -2.48], "axis_of_b_in_HSE06": "0.99 0.07 -0.14", "quadrupole_coupling_eQVzz/h_MHz": {"HSE06": -1.53, "DD-PBE0": -1.52, "r²SCAN": -1.45, "PBEsol": -1.44, "PBEsol on the mesh": -1.46}, "η_in_HSE06": 0.77}, {"nucleus": "⁶⁷Zn", "count": 2, "place_Å": "-0.88 2.69 2.66", "from_the_nearest_atom_with_the_most_spin_Å": 2.89, "neighbours": "4 O at 1.92 to 2.11 Å", "spin_on_each_atom": {"HSE06": 0.013, "DD-PBE0": 0.014, "r²SCAN": 0.016, "PBEsol": 0.021, "PBEsol on the mesh": 0.021}, "spin_in_its_sphere_in_HSE06": {"s": 0.002, "p": 0.006, "d": 0.006}, "isotropic_a_MHz": {"HSE06": 4.51, "DD-PBE0": 4.68, "r²SCAN": 6.03, "PBEsol": 7.41, "PBEsol on the mesh": 7.2}, "axial_b_MHz": {"HSE06": 1.06, "DD-PBE0": 1.08, "r²SCAN": 1.17, "PBEsol": 1.39, "PBEsol on the mesh": 1.37}, "principal_values_in_HSE06_MHz": [6.62, 3.55, 3.36], "axis_of_b_in_HSE06": "0.13 0.93 0.34", "quadrupole_coupling_eQVzz/h_MHz": {"HSE06": 33.1, "DD-PBE0": 33.2, "r²SCAN": 32.6, "PBEsol": 33.1, "PBEsol on the mesh": 32.4}, "η_in_HSE06": 0.15}, {"nucleus": "¹⁷O", "count": 1, "place_Å": "-0.88 0.51 -3.23", "from_the_nearest_atom_with_the_most_spin_Å": 4.68, "neighbours": "4 Zn at 1.91 to 2.06 Å", "spin_on_each_atom": {"HSE06": -0.008, "DD-PBE0": -0.008, "r²SCAN": -0.009, "PBEsol": -0.007, "PBEsol on the mesh": -0.005}, "spin_in_its_sphere_in_HSE06": {"s": -0.001, "p": -0.007}, "isotropic_a_MHz": {"HSE06": 2.37, "DD-PBE0": 2.4, "r²SCAN": 3.05, "PBEsol": 2.61, "PBEsol on the mesh": 1.67}, "core's_part_of_a_in_HSE06_MHz": -0.59, "axial_b_MHz": {"HSE06": 0.72, "DD-PBE0": 0.73, "r²SCAN": 0.82, "PBEsol": 0.73, "PBEsol on the mesh": 0.61}, "principal_values_in_HSE06_MHz": [3.82, 1.78, 1.51], "axis_of_b_in_HSE06": "0.34 -0.20 0.92", "quadrupole_coupling_eQVzz/h_MHz": {"HSE06": 1.32, "DD-PBE0": 1.32, "r²SCAN": 1.27, "PBEsol": 1.33, "PBEsol on the mesh": 1.26}, "η_in_HSE06": 0.97}], "zero_field_splitting": {"about": "It's for H = D(Sz² − S(S+1)/3) + E(Sx² − Sy²), and has only the electrons' magnetic dipole interaction, in one spin-polarised determinant. That leaves out spin–orbit coupling, which matters beside heavier atoms, or where two spins share one atom or a diatomic. It isn't corrected for spin contamination, which can change it by tens of per cent. A D or an E under about 150 MHz can be wholly the supercell's, and where E is near D/3, D's sign means little. Unless symmetry makes it zero, a small E beside a large D is rough, and is given only as a bound. It missed its check against 8 measured centres in diamond, SiC and h-BN: HSE06's median error in D's size was 42%, with 6 too large, and PBEsol's was 23%.", "D_MHz": {"HSE06": 29679, "DD-PBE0": 29125, "r²SCAN": 26604, "PBEsol": 18024}, "axis_in_HSE06": "0.77 -0.44 -0.46"}, "agreement_between_methods": {"about": "Each is against HSE06. The overlap is 1 − Σ|s − s′|/Σ(|s| + |s′|) over all atoms, and is 1 where their spins are the same. The counts and the mean are over the shells above that have a principal value of 5 MHz or more in HSE06, and the mean is of the changes' sizes, in the principal value whose axis lies nearest to that of HSE06's largest. DD-PBE0 has nearly HSE06's share of exact exchange in this host, so their agreement is little test.", "DD-PBE0": {"overlap_of_the_atoms'_spins": 0.99, "shells_with_the_same_sign_of_a": "7 of 7", "same_strongest_shell": true, "mean_change_in_the_largest_principal_value_percent": 2}, "r²SCAN": {"overlap_of_the_atoms'_spins": 0.95, "shells_with_the_same_sign_of_a": "7 of 7", "same_strongest_shell": true, "mean_change_in_the_largest_principal_value_percent": 20}, "PBEsol": {"overlap_of_the_atoms'_spins": 0.87, "shells_with_the_same_sign_of_a": "7 of 7", "same_strongest_shell": true, "mean_change_in_the_largest_principal_value_percent": 34}}, "host_crystal": {"space_group": "P6_3mc", "primitive_cell_Å": ["3.2354 0.0000 0.0000", "-1.6177 2.8020 0.0000", "0.0000 0.0000 5.2115"], "supercell_matrix": [[2, 4, -1], [1, -3, -1], [-4, -3, -1]], "nearest_image_Å": 12.4}, "run_times": ["a rough start in PBEsol or PBEsol+U, an HSE06 relaxation, and the couplings in HSE06 and then in the three other methods, and in PBEsol on a mesh, in VASP (140 atoms): 14,444 s on 32 vCPUs (AMD EPYC)."]}